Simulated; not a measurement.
{"formula": "TaCoSn", "space_group": "F-43m", "property": "surface energy and band edges", "of": {"face": "(1 1 1)", "terminations": ["Sn, with Co at 0.85 Å beneath it as cut", "Ta, with Co at 0.86 Å beneath it as cut"]}, "method": {"name": "r²SCAN on a slab", "program": "dft"}, "notes": ["The cut breaks 19.8 Ta–Sn (2.96 Å), 6.6 Co–Sn (2.56 Å) and 6.6 Ta–Co (2.56 Å) bonds per nm², for the two new faces together.", "The slab's two sides differ, so its energy and stress are their means, and any pair of numbers is in the order of the terminations.", "The slab is bare and stoichiometric. A learned potential (PET-OMat) chose its cut.", "The values leave out spin–orbit coupling.", "The remaining notes are on the crystal's structure and ground state.", "In an intermetallic compound, boride, carbide or silicide of a transition metal, the gap in r²SCAN can be too wide as well as too narrow."], "caution": "Some of these results are doubtful; see the notes after them.", "structure": {"cell": {"a": 5.919}, "sites": [["Ta", "4a", 0, 0, 0], ["Co", "4c", 0.25, 0.25, 0.25], ["Sn", "4b", 0.5, 0.5, 0.5]], "relaxed_in": "r²SCAN", "starting_structure": "a calculated one from the Materials Cloud three-dimensional crystals database, as copied in the data set Massive Atomic Diversity", "slab": {"atoms": 21, "thickness_A": 23.9, "surface_cell": {"a": 4.19, "b": 4.19, "gamma": 120.0}}}, "values": {"mean_surface_energy_J_per_m2": null, "ionisation_energy_eV": null, "electron_affinity_eV": null}, "ground_state": {"method": "r²SCAN", "program": "dft", "energy_above_hull_meV_per_atom": 0, "magnetic_order": "none"}, "notes_on_the_results": {"notes": ["As cut, the slab has an electric field inside, from a polar cut or from charge that passes between its sides, and it wasn't relaxed. Another termination of this face needn't have one. Such a field tilts a slab's levels, and makes its energy depend on its thickness. So its figures are unreliable, and none is given as a value."], "on_the_method": {"known_error": "None applies, since it gives no value."}}, "run_times": {"this_property": ["The learned potential PET-OMat, first guess at the structure, which DFT may not use (3 atoms): 10 s on 4 vCPUs (AMD EPYC).", "The learned potential PET-OMat, screening and relaxations of candidate slabs, 4 runs (at most 128 atoms): from 27 s (1 face) to 99 s (7 faces) on 16 vCPUs, summing to 3.4 min.", "r²SCAN single point, 13 runs: from 8 s (3 atoms, 200 k-points) to 1.8 min (3 atoms, 3,848 k-points) on 4 vCPUs (AMD EPYC), summing to 9.4 min.", "r²SCAN single point, 18 runs: from 23 s (42 atoms, 16 k-points, cell with vacuum) to 7.0 min (72 atoms, 56 k-points, cell with vacuum) on 16 vCPUs (AMD EPYC), summing to 39 min.", "r²SCAN relaxation in a fixed cell, 10 runs (cell with vacuum): from 29 s (27 atoms, 16 k-points, 6 steps) to 6.1 min (72 atoms, 25 k-points, 6 steps) on 16 vCPUs (AMD EPYC), summing to 18 min.", "r²SCAN relaxation in a fixed cell (21 atoms, 12 k-points, cell with vacuum, 7 steps): 75 s on 4 vCPUs (AMD EPYC).", "r²SCAN single point with band energies, 2 runs (cell with vacuum): 52 s (30 atoms, 35 k-points, bands at 33 k-points) and 1.8 min (42 atoms, 100 k-points, bands at 28 k-points) on 16 vCPUs (AMD EPYC).", "r²SCAN single point with band energies, 2 runs (3 atoms, bands at 1 k-point): 6 s (7×7×7 k-mesh) and 6 s (5×5×5 k-mesh) on 4 vCPUs (AMD EPYC).", "HSE06 single point with band energies (3 atoms, 7×7×7 k-mesh, bands at 4 k-points): 13 s on 16 vCPUs (Intel Xeon 6975P-C).", "HSE06 single point, 3 runs (cell with vacuum): from 7.1 min (21 atoms, 12 k-points) to 47 min (30 atoms, 16 k-points) on 16 vCPUs (AMD EPYC), summing to 88 min.", "HSE06 single point (54 atoms, 9 k-points, cell with vacuum): 8.3 min on 16 vCPUs (AMD EPYC).", "Together these used 43 vCPU-hours.", "These runs were for 7 cuts of its faces together."]}}